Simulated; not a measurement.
{"kind": "the pinning of a ferroelectric domain wall by a point defect", "material": "AlN", "phase": "wurtzite (P6₃mc), whose non-polar parent has flat hexagonal layers. That phase is assumed, and needn't be the stable one, nor switch in practice", "condition": "a bulk crystal strained across its polar axis, by +4% in both directions, with c relaxed, as in a film", "wall": "180° wall on (10-10), the zigzag inversion boundary IDB*", "defect": "a vacancy of N, with a charge of +1", "site": "at (0.667, 0.333, 0) of the non-polar parent's cell", "method": "Plane-wave PAW DFT at 0 K, with no applied field and no zero-point energy, in our DFT code, whose builds are named with the runs below. The main method is r²SCAN+rVV10, on whose forces the structures were relaxed. The periodic cell has 216 sites and two walls, and is 25 Å long. Its vectors are held at the clean cell's, midway through a step. The defect repeats every 9.7 Å along the wall, one to 94 Å², and every energy is for that area. A uniform background balances its charge, with no correction. Its images make a charged sheet, whose field can attract a wall that is more polarisable than a domain. One wall was put at 4 places, 2.8 Å apart. At each, the defect began on its own site, wherever the switching had carried that, and its diffusion wasn't searched. Deep in a domain the defect lies 7.5 Å or more from either wall. Each time DFT relaxed it, the learned potential PET-MAD then relaxed 11 shaken copies, and DFT tried the lowest other forms that it found, and those from the wall's other places, if any. A wall's stated distance leaves out any slide or lean of under a fifth of a step. At its lowest place, the host's moves and any empty site count from a clean cell whose wall lies only about there, which can shift them by 0.1 Å or more. A climbing elastic band joins each place to the next. It began on the clean wall's path, and on another too where PET-MAD found a lower one from other orders of the moving rows. The wall was held flat, so that all the rows of atoms in one plane reverse together, and PET-MAD proposed the band's steps. A wall that moves row by row meets lower barriers. The values in r²SCAN, PBEsol, LDA and HSE06 are single points on the main method's structures, stretched to each one's own lattice, which tend to agree better than separate relaxations would. Our DFT code's energies are on a shifted 2×2×1 k-mesh, at a cutoff of 540 eV (510 in HSE06). Its search for lower electronic states was on for each of those points. They began as closed shells, and all of the main method's were also tested with spin.", "numerical_checks": "For 55 cases in AlN, GaN and ZnO, a cell of 1.5 or 2 times the area, with longer columns, changed 54 bindings by 0.012 eV on average (7% of their mean size, and 0.15 eV at most, though some under 0.04 eV rose by half or more), and one by 0.22 eV, or 46% (GaN's N vacancy with a charge of +3, which took another form in the wider cell). But the barrier through the defect, less the clean wall's, fell in 46 of the 47 that have one, on average by about 100% of its mean size, and in nine enough to change its sign. For three defects in PbTiO₃, at 2.25 times the area, those two changes were 27% and 87%. For six at HfO₂'s Pbca wall, at twice the area, they were 7% and 104%, and for a charged vacancy the second changed sign. At another of HfO₂'s (010) walls three bindings fell by 8 to 38%, most for a charged vacancy that had held the wall partway through a step. So barriers, and such bindings, hold only for the cell that is named. Other walls of fluorites, and the niobates, hadn't been compared so. In 16 cases VASP's bindings on the same structures differed by 4% on average. Three times as many shaken copies changed none of 15 defects in AlN, HfO₂ and PbTiO₃ by over 1 meV, but shakes can miss a lower form altogether. Only fluorites can have had such starts, and the method says if they did. ", "series": ["The 180° wall on (10-10), the zigzag inversion boundary IDB*, in AlN, a bulk crystal strained across its polar axis, by +4% in both directions, with c relaxed, as in a film, with a defect at (0.667, 0.333, 0) of the non-polar parent's cell, in a supercell of 216 sites, changing the defect", "The 180° wall on (10-10), the zigzag inversion boundary IDB*, in AlN, with a vacancy of N, with a charge of +1, at (0.667, 0.333, 0) of the non-polar parent's cell, changing the biaxial strain"], "lab_check": "No measured barrier or binding energy was found, nor any directly measured wall energy, so those are unchecked. The main method met five of six marks on walls' structure and gap, which were set beforehand. At GaN's (10-10) wall one domain's Ga layers lie 7.5 pm along c from the other's N layers, against a measured 8 ± 1 (7% less), and the wall expands by 4.7 pm, against 0 ± 4, which is the miss (1.7% of the planes' spacing; Labat et al., doi:10.1021/acsnano.5b03857). That plane is lower than (11-20), as is seen. The gap there is unchanged within 0.4%, where luminescence suggests a fall of 0.55% (arXiv:1607.04036). That met its mark only barely, so small changes of a gap shouldn't be trusted. In GaN with 31% Sc, the steps between facing columns are 2% larger for the metals, and 15% smaller for N, than those imaged in a film that its authors modelled at that share (arXiv:2312.08645).", "frame": "The wall lies in the xy plane, with the domain A above it and B below, and a step moves it upwards, so that B grows. From the non-polar parent, A's cations are shifted against its anions towards +x, and B's towards −x, and at a 90° wall both towards +z as well. A row is a line of atoms along x.", "meanings": "The binding energy is how far the lowest of the wall's places lies below the defect deep in the domain that it prefers. It's about zero or negative for a defect that repels the wall. The highest climb is the largest rise from any place to a later one as the wall passes, where steps beyond those calculated are taken to have the clean barrier.", "binding_energy_eV": {"r²SCAN+rVV10": 0.158, "r²SCAN": 0.156, "PBEsol": 0.138, "LDA": 0.144, "HSE06": 0.147}, "energy_deep_in_B_less_that_deep_in_A_eV": {"r²SCAN+rVV10": 0.0, "r²SCAN": 0.0, "PBEsol": 0.0, "LDA": 0.0, "HSE06": 0.0}, "clean_wall's_barrier_eV": {"r²SCAN+rVV10": 2.007, "r²SCAN": 2.039, "PBEsol": 1.765, "LDA": 1.817, "HSE06": 1.975}, "barrier_of_the_step_through_the_defect_upwards_and_downwards_eV": {"r²SCAN+rVV10": [1.744, 1.916], "r²SCAN": [1.779, 1.953], "PBEsol": [1.527, 1.673], "LDA": [1.573, 1.723], "HSE06": [1.731, 1.901]}, "highest_climb_to_pass_the_defect_upwards_and_downwards_eV": {"r²SCAN+rVV10": [2.165, 2.18], "r²SCAN": [2.196, 2.212], "PBEsol": [1.903, 1.917], "LDA": [1.961, 1.974], "HSE06": [2.125, 2.138]}, "agreement": "The methods agree on the sign of the defect's binding energy to the wall, and span 13% of the largest value. The methods agree on the sign of the barrier of the step through the defect, as the mean of its two directions, less the clean wall's, and span 10% of the largest value. The methods agree on the sign of the highest climb to pass the defect, in the harder direction, less the clean wall's barrier, and span 12% of the largest value.", "as_the_wall_passes": {"states": ["defect deep in A", "wall 4.7 Å below the defect", "top of band 1", "wall 1.9 Å below the defect", "top of band 2", "wall 0.9 Å above the defect", "top of band 3", "wall 3.7 Å above the defect", "defect deep in B"], "energies_eV": {"r²SCAN+rVV10": [0.0, 0.008, 2.022, 0.013, 1.758, -0.158, 2.006, -0.023, 0.0], "r²SCAN": [0.0, 0.009, 2.056, 0.018, 1.797, -0.156, 2.04, -0.024, 0.0], "PBEsol": [0.0, 0.008, 1.779, 0.007, 1.534, -0.139, 1.762, -0.019, 0.0], "LDA": [0.0, 0.008, 1.83, 0.006, 1.579, -0.144, 1.814, -0.02, 0.0], "HSE06": [0.0, 0.008, 1.99, 0.023, 1.754, -0.148, 1.977, -0.024, 0.0]}}, "in_r²SCAN+rVV10": {"clean_wall_energy_mJ_per_m2": 208, "single_domain": {"lattice_Å": {"a": 3.228, "c": 4.846}, "tensile_stress_GPa": {"a": 16.4, "c": 0.0}, "change_of_polarisation_as_the_wall_passes_by_Berry_phases_µC_per_cm2": 232.2}, "deep_in_A": {"a vacancy of N": {"distances_of_the_nearest_counter_ions_from_the_empty_site_Å": [1.94, 2.04, 2.04, 2.05, 2.94]}, "furthest_move_of_a_host_atom": "Al, by 0.12 Å"}, "deep_in_B": {"a vacancy of N": {"distances_of_the_nearest_counter_ions_from_the_empty_site_Å": [1.94, 2.04, 2.04, 2.05, 2.94]}, "furthest_move_of_a_host_atom": "Al, by 0.12 Å"}, "at_the_lowest_of_the_wall's_places": {"a vacancy of N": {"distances_of_the_nearest_counter_ions_from_the_empty_site_Å": [2.0, 2.0, 2.03, 2.05, 2.92]}, "furthest_move_of_a_host_atom": "Al, by 0.11 Å"}}, "from_the_last_filled_level_to_the_first_empty_one_on_the_k-mesh_deep_in_A_deep_in_B_and_at_the_lowest_place_eV": {"about": "The charged sheet bends the bands across this cell, which can narrow these by 1 eV or more, and in a squat cell its images can widen them. So they're neither the crystal's gap nor a lone defect's level.", "r²SCAN+rVV10": [3.68, 3.68, 3.57], "HSE06": [4.19, 4.19, 4.07], "with_the_walls_and_no_defect": {"r²SCAN+rVV10": 4.79, "HSE06": 5.54}}, "structure_in_r²SCAN+rVV10": {"about": "The atoms within 3.9 Å of the defect at the lowest of the wall's places, in Å from it.", "atoms": ["Al -0.500 -1.682 -0.962", "Al -0.501 1.685 -0.963", "Al 2.031 0.000 0.004", "Al 0.107 -0.001 2.046", "N 2.002 0.000 1.909", "Al -2.924 0.000 -0.007", "N -2.387 -1.603 -0.914", "N -2.387 1.603 -0.914", "N 2.422 1.611 -0.916", "N 2.422 -1.612 -0.917", "N 0.018 -1.616 -2.791", "N 0.017 1.616 -2.791", "N 0.006 -3.233 0.000", "N 0.007 3.233 0.000", "N -0.409 1.620 2.858", "N -0.409 -1.620 2.858", "N -2.802 0.000 1.921", "Al 1.923 1.613 -2.804", "Al 1.923 -1.613 -2.805", "Al -0.506 0.000 -3.730", "Al 0.096 -3.233 1.944", "Al 0.097 3.234 1.944", "Al 1.943 -3.237 0.001", "Al 1.944 3.238 0.001"]}, "run_times": ["r²SCAN+rVV10 relaxation of the unit cell in our DFT code, with starts or steps proposed by the learned potential PET-MAD, and its Berry phases, 2 runs (4 atoms): 26 to 50 s each on 8 vCPUs (AMD EPYC).", "r²SCAN+rVV10 relaxations and elastic bands of a clean wall in our DFT code, with starts or steps proposed by the learned potential PET-MAD (36 atoms): 492 s on 8 vCPUs (AMD EPYC).", "r²SCAN+rVV10 single points in our DFT code, with a search for lower electronic states (36 atoms): 27 s on 8 vCPUs (AMD EPYC).", "r²SCAN+rVV10 relaxations and elastic bands of the clean wall in the defect's cell, in our DFT code, with starts or steps proposed by the learned potential PET-MAD (216 atoms): 2,561 s on 16 vCPUs (AMD EPYC).", "r²SCAN+rVV10 relaxations of the defect with the wall at one place, in our DFT code, with starts or steps proposed by the learned potential PET-MAD, 6 runs (215 atoms): 91 to 645 s each on 16 vCPUs (AMD EPYC, Intel Xeon).", "r²SCAN+rVV10 relaxations in our DFT code, where the defect's forms at the wall's places differed, from each other's: 6 s on 16 vCPUs (AMD EPYC).", "r²SCAN+rVV10 elastic bands of one step of the wall, in our DFT code, with starts or steps proposed by the learned potential PET-MAD, 3 runs (215 atoms): 583 to 1,191 s each on 16 vCPUs (AMD EPYC, Intel Xeon).", "r²SCAN+rVV10 single points in our DFT code, with a search for lower electronic states, 2 runs (215 to 216 atoms): 228 to 1,076 s each on 16 vCPUs (AMD EPYC 9R45, Intel Xeon).", "r²SCAN relaxation of the unit cell in our DFT code, with starts or steps proposed by the learned potential PET-MAD, and its Berry phases, 2 runs (4 atoms): 22 to 28 s each on 8 vCPUs (AMD EPYC).", "r²SCAN single points in our DFT code, with a search for lower electronic states, 2 runs (215 to 216 atoms): 159 to 695 s each on 16 vCPUs (AMD EPYC, Intel Xeon).", "PBEsol relaxation of the unit cell in our DFT code, with starts or steps proposed by the learned potential PET-MAD, and its Berry phases, 2 runs (4 atoms): 20 to 32 s each on 8 vCPUs (AMD EPYC).", "PBEsol single points in our DFT code, with a search for lower electronic states, 2 runs (215 to 216 atoms): 376 to 397 s each on 16 vCPUs (AMD EPYC 9755, Intel Xeon).", "LDA relaxation of the unit cell in our DFT code, with starts or steps proposed by the learned potential PET-MAD, and its Berry phases, 2 runs (4 atoms): 17 to 19 s each on 8 vCPUs (AMD EPYC).", "LDA single points in our DFT code, with a search for lower electronic states, 2 runs (215 to 216 atoms): 212 to 247 s each on 16 vCPUs (Intel Xeon).", "HSE06 relaxation of the unit cell in our DFT code, with starts or steps proposed by the learned potential PET-MAD, 2 runs (4 atoms): 19 to 23 s each on 8 vCPUs (AMD EPYC).", "HSE06 single points in our DFT code, with a search for lower electronic states (216 atoms): 3,242 s on 16 vCPUs (Intel Xeon 6975P-C).", "HSE06 single points in our DFT code, with a search for lower electronic states (215 atoms): 98 s on one H100."]}